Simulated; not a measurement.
{"material": "amorphous Al₇₇Hf₂₃ oxide", "family": "amorphous high-κ oxides", "design": {"base": "Al", "second": "Hf", "second_percent": 23, "third": null, "third_percent": 0, "fourth": null, "fourth_percent": 0, "nitrogen": 0}, "nominal_atomic_percent": {"Al": 29.45, "Hf": 8.8, "O": 61.76}, "method": "The learned potential PET-MAD-S 1.6 cooled 6 melts of about 102 atoms (starting temperature 3800 to 4200 K) at 84 to 93 K/ps, with its pressure corrected to DFT's, to 45% of their starting temperature, and then to 300 K in a few ps. r²SCAN+rVV10 then relaxed each glass's atoms and volume at 0 K. Springs kept the hot anions from pairing. So fast a quench leaves more disorder than a real glass has, and the composition may really crystallise or unmix. VASP then calculated the cells in r²SCAN+rVV10 at one k-point, without spin. A cell counts as relaxed if no force is over 0.15 eV/Å. A learned potential proposes how the ions follow a strain or a field, and directions in which it slides are pinned. That can leave one cell's modulus a fifth too high. The moduli are Voigt's averages, an upper bound. Neighbours are counted within 1.32 times the cation's usual distance to its three nearest anions, and their means are over the cations. The mean bond length averages each kind of bond's median. The formation energy is from the elements' crystals and molecules, whose runs had their own cutoff and k-meshes, with no correction. The electrons' responses are plain r²SCAN's. The spectrum is of independent electrons on a finer mesh, with the empty bands raised by HSE06's shift. Tauc's line is fitted where α is 30,000 to 200,000 per cm, and no gap is given where it ends well below the cells' lowest transitions. The index is at 633 nm, from ε∞ in a finite field, with that spectrum's dispersion.", "check_against_measurements": {"summary": "Against measurements on dense films and bulk glasses of oxides and oxynitrides, this method's mean error, and its root-mean-square error in a change, were: density 1% low and 5% (45 cases); Young's modulus 18% low and 21% (29 cases); index 1% high and 3% (34 cases); dielectric constant κ 3% low and 37% (76 cases); Tauc gap 13% low and 23% (31 cases, and 1 with no value). Over amorphous materials of all sorts, they were 1% high and 2% for 50 bond lengths, and 1% high and 13% for 53 coordination numbers. No formation energy or thermal conductivity was compared.", "properties": {"density": {"bar": "met", "least_change_taken_as_resolved": "12%"}, "Young's modulus": {"bar": "missed, with an error in a change of 21% (23% among films), against a bar of 11% and 64% for predicting no change", "least_change_taken_as_resolved": "26%"}, "refractive index": {"bar": "missed, with an error in a change of 4.1% among films, against a bar of 3.5% and 19% for predicting no change", "least_change_taken_as_resolved": "7%"}, "dielectric constant κ": {"bar": "missed, with an error in a change of 37% (45% among films), against a bar of 15% and 90% for predicting no change", "least_change_taken_as_resolved": "57%"}, "Tauc gap": {"bar": "missed, with an error in a change of 23%, against a bar of 9% and 39% for predicting no change", "least_change_taken_as_resolved": "26%"}, "mean bond length": {"bar": "missed, with an error in a change of 2.7% among films, against a bar of 2% and 22% for predicting no change", "least_change_taken_as_resolved": "4%"}, "mean coordination number": {"bar": "missed, with an error in a change of 13% (15% among films), against a bar of 10% and 69% for predicting no change", "least_change_taken_as_resolved": "17%"}}}, "density_g_per_cm3": {"mean": 5.025, "standard_error": 0.036, "cells": 6}, "youngs_modulus_gpa": {"mean": 153.275, "standard_error": 4.834, "cells": 6}, "refractive_index": {"mean": 1.802, "standard_error": 0.003, "cells": 4}, "static_dielectric_constant": {"mean": 11.799, "standard_error": 0.323, "cells": 4}, "tauc_gap_ev": {"mean": 5.951, "standard_error": 0.1, "cells": 4}, "mean_coordination": {"mean": 5.004, "standard_error": 0.026, "cells": 6}, "mean_bond_length_angstrom": {"mean": 1.899, "standard_error": 0.003, "cells": 6}, "formation_energy_ev_per_atom": {"mean": -3.347, "standard_error": 0.006, "cells": 6}, "reuss_lower_bound_on_youngs_modulus_gpa": 139.044, "neighbours": {"Al": {"O": {"number": 4.589, "median_distance_angstrom": 1.81}}, "Hf": {"O": {"number": 6.389, "median_distance_angstrom": 2.113}}, "O": {"Al": {"number": 2.185, "median_distance_angstrom": 1.81}, "Hf": {"number": 0.913, "median_distance_angstrom": 2.113}}}, "spectrum": {"note": "Near and below the gap it includes the defect states that so fast a quench leaves.", "photon_energy_ev": [5.0, 5.5, 6.0, 6.5, 7.0, 7.5, 8.0, 8.5, 9.0], "epsilon_2": [0.0, 0.0, 0.038, 0.223, 0.676, 1.424, 2.09, 2.45, 2.663]}, "notes_on_the_results": {"remarks": ["HSE06's highest filled and lowest empty levels at Γ, which may be a defect's, lie 5.86, 5.56, 5.69, 5.64 eV apart in the cells. It puts the six levels on each side of the gap 1.18 eV further apart, on average, than r²SCAN does.", "Tauc's line is fitted to the cells' mean r²SCAN spectrum of independent electrons, raised by that much, where α is 30,000 to 200,000 cm⁻¹. α first reaches 10,000 cm⁻¹ at 6.15 eV and 100,000 cm⁻¹ at 7.00 eV.", "The cells' own indices are 1.801, 1.795, 1.810, 1.803, and those cells' mean density is 5.055 g/cm³."]}, "run_times": ["melt and quench on the learned potential PET-MAD-S 1.6 (with VASP's single points, to correct its pressure), 6 runs (102 atoms): 4,087 to 11,148 s each on 4 vCPUs (AMD EPYC, Intel Xeon).", "r²SCAN+rVV10 relaxation in VASP, 6 runs (102 atoms): 201 to 461 s each on 16 vCPUs (AMD EPYC, Intel Xeon).", "r²SCAN response to a field in VASP, 4 runs (102 atoms): 662 to 1,243 s each on 16 vCPUs (AMD EPYC).", "r²SCAN+rVV10 force constants in VASP, 4 runs (102 atoms): 458 to 693 s each on 16 vCPUs (AMD EPYC, Intel Xeon).", "r²SCAN+rVV10 elastic constants in VASP, 6 runs (102 atoms): 647 to 1,034 s each on 16 vCPUs (AMD EPYC, Intel Xeon).", "HSE06 levels in VASP, 4 runs (102 atoms): 118 to 156 s each on 16 vCPUs (AMD EPYC).", "r²SCAN optical spectrum in VASP, 4 runs (102 atoms): 335 to 755 s each on 16 vCPUs (AMD EPYC, Intel Xeon)."]}